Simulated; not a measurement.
{"reaction": "In(NEtMe)3 + H2S → In(NEtMe)2(SH) + HNEtMe", "what": "Exchange of NEtMe in tris(ethylmethylamido)indium with H2S, in the gas", "ligands": {"NEtMe": "ethylmethylamido", "SH": "sulfanyl"}, "about": "Each species is calculated as one uncharged molecule in vacuum, in its lowest form found, whatever its form in a real solid, liquid or vapour. Molecules are chosen to fill series, and some have never been made.", "series": ["Exchange of NEtMe in M(NEtMe)3 with H2S, in the gas", "Exchange of X in InX3 with H2S, in the gas", "Exchange of NEtMe in In(NEtMe)3 with a co-reactant, in the gas"], "method": {"program": "The DFT code, in Gaussian basis sets, with all electrons and scalar relativity (X2C).", "structures": "Shapes, conformers and spins were searched with the learned potential OrbMol-v2. The lowest few of each spin were then relaxed in PBE0-D3(BJ), which also gave the harmonic vibrations. That used x2c-TZVPPall on C and H, and the energies' basis on other atoms.", "energies": "Single points on those structures, each with a search for lower electronic states, in x2c-TZVPPall (quadruple zeta from K on) with added diffuse functions, and with no counterpoise correction. Open shells are unrestricted, and so is a singlet where that lowers it. Each species has the spin that is lowest in ωB97M-V, which is the main method. ωB97M(2) is a double hybrid.", "CCSD(T)": "On restricted Hartree–Fock orbitals, in x2c-TZVPPall, plus MP2's change on going to x2c-QZVPPall with added diffuse functions. Hf to Hg instead have cc-pwCVTZ-PP and cc-pwCVQZ-PP, with core potentials. The valence is correlated, with any shells just under it, and the rest is frozen. It isn't extrapolated to a complete basis.", "thermal_terms": "An ideal gas at 1 bar, of rigid rotors with PBE0-D3(BJ)'s unscaled harmonic vibrations. The entropy of modes under about 100 cm⁻¹ is damped by Grimme's formula. Only one conformer counts, so entropies and free energies of floppy molecules are rough. All the methods share these terms, and the spin–orbit shift.", "charges_and_bond_orders": "Intrinsic charges and spin populations come from the DFT code's own form of intrinsic atomic orbitals, and bond orders are Wiberg–Mayer indices in similar orbitals.", "spin_orbit_coupling": "Its shift is that of self-consistent two-component PBE0, in a triple-zeta basis with spin–orbit core potentials on heavy atoms. A light degenerate radical has its first-order lowering instead, and a free F, Cl or Br atom has its hydride's shift plus that lowering (an atom's from the DFT code's built-in PBE atom)."}, "check_against_measurements": "This reaction counts as unchecked, as the check had too few cases like it. On 30 measured exchange enthalpies (nearly all the mean, per ligand, of replacing all of a centre's halides, methyls or hydrides with HF or water), ωB97M-V is off by a mean of 5 kJ/mol (11%), and passes the marks that were set beforehand.", "check_of_the_search": "Of 139 random reactions that were searched again, with 2.5 times the effort and other random starts, 0 of 263 species and 2 of 32 saddles came out over 4 kJ/mol lower. The largest fall in a barrier was 41 kJ/mol (13%). The reaction enthalpies moved by a mean of 0.1 kJ/mol (0.04%). That leaves out 1 whose repeat hadn't ended.", "products_less_reactants": {"enthalpy_at_298_K_kJ_per_mol": {"ωB97M-V": -82.7, "PBE0-D3(BJ)": -89.8, "r²SCAN-D4": -84.4, "ωB97M(2)": -83.6, "CCSD(T)": -81.8}, "agreement": "The 5 values agree on its sign. They span 8 kJ/mol, or 10% of ωB97M-V's.", "its_parts_kJ_per_mol": {"ωB97M-V electronic energy": -94.7, "spin–orbit shift": 0.0, "PBE0-D3(BJ) zero-point energy": 14.3, "heating to 298 K": -2.3}, "PBE0-D3(BJ)_entropy_at_298_K_J_per_mol_K": 43, "ωB97M-V_Gibbs_energy_at_1_bar_kJ_per_mol": {"298 K": -95, "500 K": -104, "700 K": -112}, "D3(BJ)_dispersion's_part_of_PBE0's_value_kJ_per_mol": 11.9}, "barrier": {"path": "One step, in the reactant's spin, in which one molecule of the co-reactant binds to the centre, and passes a hydrogen to the leaving ligand's donor atom. No other mechanism was searched, and one may be faster. Any complex of the two reactants isn't calculated here. Where a Lewis acid meets a base such as NH3 or H2O, the barrier from their complex can be higher by 100 kJ/mol or more.", "search": "It's the lowest found in 48 tries with the learned potential OrbMol-v2, refined in ωB97M-V. Only the potential's own saddle, which lies close by, was followed downhill to both sides.", "check_against_measurements": "This kind of step is unchecked, as the check had no such case. A check on 9 measured activation energies (of β-hydride elimination from alkyls of B, Al and Ga, and of the decay of SiH4, Si2H6 and GeH4) missed its marks, as only 5 gave a saddle in PBE0. With ωB97M-V added for such saddles, 9 of the same cases give one, and ωB97M-V is off by a mean of 10 kJ/mol (6.3%), and most on Si2H6, whose saddle lies under its products. Its changes between like molecules are 83% off, and too few are clear for a verdict.", "notes": ["PBE0-D3(BJ) gave no saddle here that could be followed down to both sides, so for this barrier the structures and vibrations of the saddle and the reactants are ωB97M-V's.", "The saddle lies below the separate reactants, which first bind to each other."], "from_the_separate_reactants_to_the_saddle_without_tunnelling": {"enthalpy_at_298_K_kJ_per_mol": {"ωB97M-V": -30.9, "PBE0-D3(BJ)": -43.4, "r²SCAN-D4": -46.5, "ωB97M(2)": -31.0, "CCSD(T)": -32.3}, "agreement": "The 5 values agree on its sign. They span 16 kJ/mol, or 51% of ωB97M-V's.", "its_parts_kJ_per_mol": {"ωB97M-V electronic energy": -29.8, "spin–orbit shift": 0.1, "ωB97M-V zero-point energy": 3.1, "heating to 298 K": -4.3}, "ωB97M-V_entropy_at_298_K_J_per_mol_K": -167, "ωB97M-V_Gibbs_energy_at_1_bar_kJ_per_mol": {"298 K": 19, "500 K": 54, "700 K": 88}, "D3(BJ)_dispersion's_part_of_PBE0's_value_kJ_per_mol": -18.5}, "saddle_in_ωB97M-V_with_PBE0's_charges_and_orders": {"imaginary_wavenumber_cm⁻¹": 228, "breaking": [{"bond": "S–H", "length_Å": 1.436, "order": 0.74}, {"bond": "In–N", "length_Å": 2.116, "order": 0.67}], "forming": [{"bond": "N–H", "length_Å": 1.718, "order": 0.19}, {"bond": "In–S", "length_Å": 2.857, "order": 0.32}], "moving_hydrogen's_intrinsic_charge_e": 0.17, "centre's_intrinsic_charge_e": 0.97, "atoms_Å": "In 0.000 0.000 0.000; C 0.326 3.457 0.972; C 1.509 2.645 0.452; N 1.496 1.240 0.838; C 1.820 1.037 2.244; H 0.273 3.438 2.061; H 0.401 4.500 0.660; H -0.610 3.058 0.575; H 2.445 3.099 0.802; H 1.520 2.705 -0.639; H 1.101 1.482 2.941; H 1.861 -0.032 2.467; H 2.802 1.466 2.474; C -1.212 -2.971 -0.295; C -1.762 -2.311 0.957; N -0.978 -1.165 1.360; C -1.491 -0.557 2.570; H -1.795 -3.852 -0.562; H -1.247 -2.290 -1.152; H -0.176 -3.275 -0.145; H -1.765 -3.043 1.776; H -2.821 -2.045 0.795; H -0.888 0.304 2.862; H -2.533 -0.213 2.470; H -1.468 -1.270 3.404; C -2.905 0.308 -1.537; C -1.736 0.259 -2.505; N -0.491 0.651 -1.878; C 0.568 0.835 -2.847; H -3.836 0.039 -2.035; H -3.013 1.313 -1.125; H -2.769 -0.387 -0.706; H -1.677 -0.744 -2.962; H -1.936 0.950 -3.335; H 1.481 1.191 -2.367; H 0.820 -0.084 -3.401; H 0.281 1.586 -3.593; S 2.501 -1.307 -0.441; H 2.456 0.024 0.096; H 2.600 -0.864 -1.701"}}, "rates": {"method": "Transition-state theory for this one path, with no tunnelling or recrossing, for a free precursor molecule in 100 Pa of the co-reactant. It's capped where the step or its reverse would outrun the collisions of hard spheres 5 Å across. Where the two bind by over about 90 kJ/mol, most of the precursor can be held as their complex, and reacts more slowly than this. It's the forward rate alone, in the high-pressure limit, so a small molecule at a reactor's pressure can be far slower, and a surface far faster. The rates aren't checked against measurements, and an error of 10 kJ/mol changes one 8-fold at 300 °C. The methods share their entropies, whose error can be tenfold too, and isn't in the spread.", "200 °C": {"log10_of_the_rate_per_s": {"ωB97M-V": 4.6, "PBE0-D3(BJ)": 5.9, "r²SCAN-D4": 6.3, "ωB97M(2)": 4.6, "CCSD(T)": 4.7}, "spread_across_methods_in_powers_of_ten": 1.7, "in_ωB97M-V": {"set_by": "the saddle", "ΔH_kJ_per_mol": -30, "log10_of_the_prefactor_of_exp(−ΔH/RT)_per_s": 1.2}}, "300 °C": {"log10_of_the_rate_per_s": {"ωB97M-V": 4.0, "PBE0-D3(BJ)": 5.2, "r²SCAN-D4": 5.4, "ωB97M(2)": 4.0, "CCSD(T)": 4.2}, "spread_across_methods_in_powers_of_ten": 1.4, "in_ωB97M-V": {"set_by": "the saddle", "ΔH_kJ_per_mol": -30, "log10_of_the_prefactor_of_exp(−ΔH/RT)_per_s": 1.3}}, "400 °C": {"log10_of_the_rate_per_s": {"ωB97M-V": 3.7, "PBE0-D3(BJ)": 4.6, "r²SCAN-D4": 4.9, "ωB97M(2)": 3.7, "CCSD(T)": 3.8}, "spread_across_methods_in_powers_of_ten": 1.2, "in_ωB97M-V": {"set_by": "the saddle", "ΔH_kJ_per_mol": -29, "log10_of_the_prefactor_of_exp(−ΔH/RT)_per_s": 1.4}}}, "species": [{"species": "In(NEtMe)3", "name": "tris(ethylmethylamido)indium", "formula": "C9H24InN3", "spin": "singlet", "starts_relaxed": {"by the learned potential": 48, "by DFT, until clearly higher": 2}, "in_PBE0-D3(BJ)": {"bonds_to_the_centre": [{"ligand": "NEtMe", "count": 3, "distances_Å": {"In–N": 2.034}, "bond_order": 0.88, "relaxed_force_constant_N_per_m": 250, "ligand's_intrinsic_charge_e": -0.34}], "angles_degrees": {"N–In–N": [109, 120, 131]}, "centre's_charge_e": {"intrinsic": 1.01, "Bader": 1.6}, "dipole_moment_D": 0.89, "highest_filled_level_eV": -5.5, "orbital_gap_eV": 4.99, "zero_point_energy_kJ_per_mol": 863.5, "entropy_at_298_K_J_per_mol_K": 602, "strongest_harmonic_infrared_bands_[cm⁻¹,km/mol]": [[1066, 176], [1261, 176], [2914, 344], [2949, 400], [2975, 297]], "atoms_Å": "In 0.000 0.000 0.000; C 0.794 3.248 -0.077; C 1.846 2.401 0.607; N 1.346 1.120 1.035; C 2.205 0.473 1.995; H -0.036 3.447 0.605; H 1.212 4.205 -0.395; H 0.389 2.753 -0.964; H 2.208 2.942 1.494; H 2.727 2.302 -0.054; H 2.314 1.084 2.903; H 1.795 -0.494 2.295; H 3.221 0.292 1.608; C -0.879 -3.130 -0.538; C -1.464 -2.597 0.752; N -0.782 -1.423 1.226; C -1.134 -1.072 2.578; H -1.409 -4.024 -0.870; H -0.951 -2.395 -1.346; H 0.174 -3.386 -0.404; H -1.386 -3.379 1.524; H -2.549 -2.426 0.620; H -0.589 -0.184 2.904; H -2.209 -0.863 2.703; H -0.885 -1.887 3.273; C -2.780 -0.047 -1.779; C -1.544 -0.040 -2.653; N -0.376 0.428 -1.954; C 0.736 0.691 -2.831; H -3.652 -0.390 -2.337; H -2.987 0.957 -1.402; H -2.662 -0.715 -0.920; H -1.398 -1.045 -3.091; H -1.720 0.627 -3.510; H 1.589 1.087 -2.273; H 1.085 -0.201 -3.375; H 0.466 1.441 -3.589"}}, {"species": "H2S", "name": "hydrogen sulfide", "formula": "H2S", "smiles": "S", "spin": "singlet"}, {"species": "In(NEtMe)2(SH)", "name": "bis(ethylmethylamido)(sulfanyl)indium", "formula": "C6H17InN2S", "spin": "singlet", "starts_relaxed": {"by the learned potential": 44, "by DFT, until clearly higher": 4}, "in_PBE0-D3(BJ)": {"bonds_to_the_centre": [{"ligand": "NEtMe", "count": 2, "distances_Å": {"In–N": 2.014}, "bond_order": 0.9, "relaxed_force_constant_N_per_m": 273, "ligand's_intrinsic_charge_e": -0.32}, {"ligand": "SH", "count": 1, "distances_Å": {"In–S": 2.389}, "bond_order": 0.99, "relaxed_force_constant_N_per_m": 179, "ligand's_intrinsic_charge_e": -0.27}], "angles_degrees": {"N–In–N": [124], "N–In–S": [116, 121]}, "centre's_charge_e": {"intrinsic": 0.92, "Bader": 1.49}, "dipole_moment_D": 1.96, "highest_filled_level_eV": -5.88, "orbital_gap_eV": 4.93, "zero_point_energy_kJ_per_mol": 599.9, "entropy_at_298_K_J_per_mol_K": 542, "strongest_harmonic_infrared_bands_[cm⁻¹,km/mol]": [[1025, 127], [1245, 115], [2975, 388], [3011, 73], [3111, 84]], "atoms_Å": "In 0.000 0.000 0.000; C 1.168 -0.887 -3.571; C 1.786 -1.128 -2.201; N 1.584 -0.068 -1.242; C 2.391 1.104 -1.473; H 0.082 -0.785 -3.491; H 1.556 0.023 -4.031; H 1.382 -1.719 -4.248; H 2.869 -1.288 -2.321; H 1.393 -2.064 -1.791; H 2.257 1.832 -0.670; H 3.457 0.840 -1.497; H 2.162 1.621 -2.416; C -0.638 -3.780 -0.186; C -1.384 -2.591 -0.776; N -1.433 -1.417 0.065; C -2.334 -1.528 1.183; H -0.660 -4.632 -0.870; H -1.079 -4.101 0.759; H 0.408 -3.524 0.003; H -0.930 -2.325 -1.736; H -2.415 -2.896 -1.008; H -2.402 -0.581 1.723; H -2.043 -2.295 1.916; H -3.348 -1.776 0.838; S -0.114 1.910 1.430; H -1.249 1.505 2.021"}}, {"species": "HNEtMe", "name": "ethylmethylamine", "formula": "C3H9N", "smiles": "CCNC", "spin": "singlet"}], "run_times": ["search over shapes, conformers and spins, with the learned potential OrbMol-v2, 4 runs (3 to 37 atoms): 16 to 558 s each on 4 vCPUs (AMD EPYC).", "PBE0-D3(BJ) relaxations and vibrations, in the DFT code, 2 runs (27 to 37 atoms): 413 to 539 s each on 16 vCPUs (AMD EPYC).", "single points in four functionals, with PBE0's charges and bond orders, in the DFT code, 4 runs (27 to 40 atoms): 167 to 366 s each on 16 vCPUs (AMD EPYC).", "PBE0-D3(BJ) relaxations and vibrations, in the DFT code, 2 runs (3 to 13 atoms): 8 to 25 s each on 4 vCPUs (AMD EPYC).", "single points in four functionals, with PBE0's charges and bond orders, in the DFT code, 3 runs (3 to 13 atoms): 10 to 39 s each on 4 vCPUs (AMD EPYC).", "PBE0 single points without and with spin–orbit coupling, in the DFT code, 3 runs (37 to 40 atoms): 25 to 47 s each on 16 vCPUs (AMD EPYC).", "CCSD(T) in a triple-zeta basis, and MP2 in a quadruple-zeta one, in the DFT code, 3 runs (27 to 37 atoms): 35 to 74 s each on one H200.", "PBE0 single points without and with spin–orbit coupling, in the DFT code, 3 runs (3 to 13 atoms): 3 to 6 s each on 4 vCPUs (AMD EPYC).", "CCSD(T) in a triple-zeta basis, and MP2 in a quadruple-zeta one, in the DFT code, 2 runs (3 atoms): 7 s each on 4 vCPUs (AMD EPYC).", "PBE0 single points without and with spin–orbit coupling, in the DFT code (27 atoms): 33 s on 8 vCPUs (AMD EPYC).", "CCSD(T) in a triple-zeta basis, and MP2 in a quadruple-zeta one, in the DFT code (13 atoms): 26 s on 8 vCPUs (AMD EPYC).", "search for the saddle point, with the learned potential OrbMol-v2 (40 atoms): 1,855 s on 4 vCPUs (AMD EPYC).", "PBE0-D3(BJ) saddle search and vibrations, in the DFT code (40 atoms): 3,282 s on 16 vCPUs (Intel Xeon).", "ωB97M-V saddle search, relaxations and vibrations, in the DFT code (40 atoms): 1,239 s on 32 vCPUs (Intel Xeon).", "CCSD(T) in a triple-zeta basis, and MP2 in a quadruple-zeta one, in the DFT code (40 atoms): 146 s on one H100."]}